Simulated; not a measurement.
{"fragment": "CH3Cl", "formula": "CH3Cl", "face": "C54-TiSi₂(131)", "about": "Part of a network of reactions for the thermal atomic layer deposition of TiSi2 on itself. The slab was cut from the crystal at rev-vdW-DF2's lattice (a = 4.805, b = 8.267, c = 8.541 Å), and is 7.5 Å thick, with its lowest 50% of atoms held and Si and Ti outermost. In rev-vdW-DF2 its surface energy is 10% above that of the lowest face that was tried, (111), at chemical potentials midway between those of the film's equilibria with its two neighbouring solids. In rev-vdW-DF2's tests of this slab with Cl, CO and an adatom, a finer k-mesh than the energies' moved an energy of adsorption by up to 0.01 eV (0.8%), a wider cell (where the site was the same) by 0.008 eV (0.5%), and more held layers by 0.01 eV (0.7%), where the percentages are of those energies' mean size. By rev-vdW-DF2's static energies this ending would take up more Si even at the film's Si-poor limit, so a lone fragment here binds to a face that would probably be partly covered. The film is taken to be this form of the crystal, though it may grow in another, or be amorphous.", "method": "Plane-wave PAW DFT. rev-vdW-DF2 made the structures and vibrations, from starts that learned potentials proposed, and r²SCAN+rVV10, optB88-vdW and RPBE are single points on those structures. optB88-vdW is close kin to rev-vdW-DF2, so their agreement shows little, and RPBE has no dispersion, so it binds large fragments too weakly. A star marks what is adsorbed. Each fragment is alone in its cell on a clean face, where a film that grows is crowded and rough. Energies are electronic, with no zero-point energy unless they say so. The slab is Ti24Si48, with its lowest 36 atoms held, in a cell of 1.11 nm² by 25 Å, with a dipole correction. Its k-mesh is 2×2 shifted for structures and 3×3 shifted for energies, which are extrapolated from a Gaussian smearing of 0.2 eV. Each energy had a search for lower electronic states. rev-vdW-DF2's also tested for a magnet, and the other methods have spin only where it found one. Free molecules and solids were relaxed in rev-vdW-DF2 too, in cells and meshes of their own, and each method has one cutoff for them and the slab. Atoms count as bonded within 1.22 times the sum of their covalent radii plus 0.1 Å, and hollows of different stacking aren't told apart. Wavenumbers are with the slab held still, so by the reduced mass the stretch of a bond to one of its atoms is too low, by up to about half where that atom is much the lighter.", "search": "The learned potential PET-MAD relaxed 40 starts, which were made by docking it at random sites. It then tried 16 changes to the lowest. Another learned potential relaxed 96 more starts. DFT relaxed 5 of the proposed structures.", "known_errors": ["Against 9 binding energies of H, O and small molecules on Ru, Rh and Ir, derived from measurements, the mean absolute error was 0.33 eV (29% of the mean size) in rev-vdW-DF2, 0.49 (43%) in r²SCAN+rVV10, 0.33 (29%) in optB88-vdW and 0.29 (25%) in RPBE. In rev-vdW-DF2, all of them were too strong. RPBE's error is mostly that of NH₃ and two alkanes, which it binds too weakly or not at all. In rev-vdW-DF2, 7 differences between them of over 0.2 eV (0.61 on average) were 25% off, and 100% had the right sign. So rev-vdW-DF2 missed our pass mark (0.2 eV and 25%, with differences under 50% off and 85% right in sign). Trends between faces are barely tested. No measured case had a halogen, a precursor or a large ligand, or was on Mo or a compound.", "A random 75 early fragments were searched again, about three times as hard and from another seed. In rev-vdW-DF2 that found a state over 0.1 eV lower (3% of a mean formation energy) in 6 of them, by at most 0.8 eV. The larger ones among them had had about 50 to 65 starts on PET-MAD, where later ones have 112."], "adsorption_energy_eV": {"reaction": "CH3Cl(g) → CH3Cl*", "rev-vdW-DF2": -0.94, "r²SCAN+rVV10": -1.01, "optB88-vdW": -0.98, "RPBE": -0.36, "range": "0.65 eV, 79% of their mean size (0.07 eV without RPBE)", "signs": "agree"}, "formation_energy_eV": {"reaction": "CH4(g) + HCl(g) → CH3Cl* + H2(g)", "rev-vdW-DF2": -0.09, "r²SCAN+rVV10": -0.07, "optB88-vdW": -0.15, "RPBE": 0.57, "range": "0.72 eV, 327% of their mean size (0.08 eV without RPBE)", "signs": "differ, but only by RPBE's"}, "desorption": {"about": "Whole, by detailed balance with an ideal gas, assuming that every collision sticks with no barrier, on 15 sites a nm². It may react sooner. The adsorbate's atoms vibrate harmonically on a rigid slab, with imaginary modes and those under 50 cm⁻¹ raised to that, which understates the entropy of what is loosely bound.", "°C": [200, 300, 400], "rev-vdW-DF2_zero_point_change_on_adsorbing_eV": 0.03, "free_energy_of_adsorption_at_10_Pa_eV": {"rev-vdW-DF2": [0.17, 0.39, 0.61], "r²SCAN+rVV10": [0.1, 0.32, 0.53], "optB88-vdW": [0.13, 0.35, 0.57], "RPBE": [0.75, 0.96, 1.18]}, "log10_rate_constant_per_s": {"rev-vdW-DF2": [5.9, 7.5, 8.5], "r²SCAN+rVV10": [5.2, 6.8, 8.0], "optB88-vdW": [5.5, 7.1, 8.2], "RPBE": [12.0, 12.5, 12.8], "range": [6.8, 5.7, 4.8], "range_without_RPBE": [0.7, 0.7, 0.5]}}, "in_rev-vdW-DF2": {"bonded": "Cl to 1 Ti", "bonds_to_the_slab_Å": {"Cl5–Ti(s)": [2.53]}, "own_bonds_Å": {"C1–H2": 1.09, "C1–H3": 1.09, "C1–H4": 1.09, "C1–Cl5": 1.82}, "bader_charge_e": -0.03, "bader_charges_e": {"C1": 0.09, "H2": 0.08, "H3": 0.07, "H4": 0.06, "Cl5": -0.33}, "work_function_eV": {"clean": 4.38, "with_it": 3.8}, "d_band_centre_of_the_bonded_atoms_when_clean_eV": 0.95, "largest_move_of_a_slab_atom_Å": 0.06, "wavenumbers_cm-1": "47 59 70 136 143 179 620 989 992 1312 1405 1415 2966 3075 3090", "poses_and_their_eV_above_it_on_the_structures_mesh": [["Cl to 1 Ti", 0.0], ["Cl to 1 Ti", 0.04]], "structure_Å": "C1 0.00 0.00 3.11; H2 0.53 0.84 2.65; H3 -1.05 -0.04 2.79; H4 0.10 -0.01 4.20; Cl5 0.80 -1.52 2.50; Ti(s) 0.60 -1.69 -0.01"}, "run_times": ["a search for a fragment's poses with the learned potential PET-MAD (77 atoms): 154 s on 16 vCPUs (Intel Xeon).", "relaxations with a learned potential, and not DFT (77 atoms): 13 s on one shared H100.", "rev-vdW-DF2 relaxation of a slab, 6 runs (72 to 77 atoms): 31 to 234 s each on 16 vCPUs (AMD EPYC, Intel Xeon).", "rev-vdW-DF2 single point on a slab, with a search for lower electronic states, 3 runs (72 to 77 atoms): 14 to 344 s each on 16 vCPUs (AMD EPYC, Intel Xeon).", "r²SCAN+rVV10 single point on a slab, with a search for lower electronic states, 2 runs (72 to 77 atoms): 96 to 104 s each on 16 vCPUs (AMD EPYC).", "optB88-vdW single point on a slab, with a search for lower electronic states, 2 runs (72 to 77 atoms): 31 to 71 s each on 16 vCPUs (AMD EPYC, Intel Xeon).", "RPBE single point on a slab, with a search for lower electronic states, 2 runs (72 to 77 atoms): 27 to 40 s each on 16 vCPUs (AMD EPYC, Intel Xeon).", "rev-vdW-DF2 force constants of an adsorbate by finite differences in the DFT code (77 atoms): 259 s on 16 vCPUs (AMD EPYC)."]}